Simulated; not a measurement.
{"layers_of": "cod", "formula": "C8H12", "series": "Only the coverage changes.", "abbreviations": {"cod": "1,5-cyclooctadiene, C8H12"}, "face": "Rh(111)", "about": "Part of a network of reactions for the thermal atomic layer deposition of Rh on itself. The slab was cut from the crystal at rev-vdW-DF2's lattice (a = 3.811 Å), and is 6.6 Å thick, with its lowest 50% of atoms held. In rev-vdW-DF2's tests of this slab with Cl, CO and an adatom, a finer k-mesh than the energies' moved an energy of adsorption by up to 0.01 eV (0.6%), a wider cell (where the site was the same) by 0.04 eV (2.1%), and more held layers by 0.06 eV (3.0%), where the percentages are of those energies' mean size. The clean slab has no moment in rev-vdW-DF2, but r²SCAN+rVV10 has a magnetic state that is 3 meV an atom lower, which isn't used.", "method": "Plane-wave PAW DFT in our DFT code. rev-vdW-DF2 made the structures and vibrations, from starts that learned potentials proposed, and r²SCAN+rVV10, optB88-vdW and RPBE are single points on those structures. optB88-vdW is close kin to rev-vdW-DF2, so their agreement shows little. RPBE has no dispersion, so it binds large fragments too weakly, to the slab and to each other. A star marks what is adsorbed. Energies are electronic, with no zero-point energy unless they say so. PET-MAD ran with D3 dispersion. The slab is Rh100, with its lowest 50 atoms held, in a cell of 1.57 nm² by 27.5 Å, with a dipole correction. Its k-mesh is 2×2 shifted for structures and 3×3 for energies, which are extrapolated from a Gaussian smearing of 0.2 eV. Each energy had a search for lower electronic states. rev-vdW-DF2's also tested for a magnet, and the other methods have spin only where it found one. Each layer is the lowest that was found with every copy whole and touching the slab, and with no atom of the slab over about 1.8 Å from its site. It has to repeat with the cell, so an order that doesn't fit is missed. Copies may not come within bonding distance, of about 1.25 single bonds, except by metal, Si or B atoms, or as bare P. Nothing here tests a layer against breaking up, or against a compound of the film. The cell holds only a few copies, and some counts can't pack evenly in it. So where the binding jumps, and by how much, depends on the cell as well as on the ligand. ", "known_errors": ["Against 9 binding energies of H, O and small molecules on Ru, Rh and Ir, derived from measurements, the mean absolute error was 0.33 eV (29% of the mean size) in rev-vdW-DF2, 0.49 (43%) in r²SCAN+rVV10, 0.33 (29%) in optB88-vdW and 0.29 (25%) in RPBE. In rev-vdW-DF2, all of them were too strong. RPBE's error is mostly that of NH₃ and two alkanes, which it binds too weakly or not at all. In rev-vdW-DF2, 7 differences between them of over 0.2 eV (0.61 on average) were 25% off, and 100% had the right sign. So rev-vdW-DF2 missed our pass mark (0.2 eV and 25%, with differences under 50% off and 85% right in sign). Trends between faces are barely tested. No measured case had a halogen, a precursor or a large ligand, or was on Mo or a compound.", "Against the 7 densest layers seen in vacuum on Ru and Rh, the mean absolute error was 0.10 of a layer (17% of the mean size) in rev-vdW-DF2, 0.14 (23%) in r²SCAN+rVV10, 0.10 (17%) in optB88-vdW and 0.08 (14%) in RPBE. Ours end where one more molecule binds by under 30 kT, partly at assumed temperatures, and Cl's and Br's were 56% and 31% too dense in rev-vdW-DF2, though slow sticking may limit the measured ones. Against 2 measured falls of binding with coverage on Ru, the mean absolute error was 0.18 eV (41% of the mean size) in rev-vdW-DF2, 0.15 (34%) in r²SCAN+rVV10, 0.18 (40%) in optB88-vdW and 0.07 (16%) in RPBE. So rev-vdW-DF2 met our pass mark (20% in the layers, and 0.2 eV and 50% in the falls). No measured case was of a large ligand, or on Mo or a compound.", "For 42 random fragments and faces, a search twice as long from another seed differed by 0.010 eV a copy on average over 216 counts (4% of their mean change with coverage), and 0.24 at worst, where no atom of the slab had moved by over 0.8 Å. Where one had, it was 0.037 eV a copy on average over 69 counts (11% of their mean change with coverage), and 0.23 at worst.", "In 54 random cases with no spin in the narrower cells, VASP's r²SCAN+rVV10 gave the changes in a copy's mean energy with coverage within 0.011 eV of this program's on average (2.4% of their mean size), and 0.05 eV at worst."], "search": "At each count the learned potential PET-MAD began 80 to 96 relaxations, of ordered and random arrangements and of changes to the lowest. Another learned potential also ranked the lowest, with short anneals. DFT relaxed up to 5 of each count, and a lower one may exist.", "reaction": "cod(g) → cod*", "how_to_read": "A further copy's energy is the mean for those added since the row before. Structures have z from the clean slab's highest atom, and leave out H. Distances between copies leave out H.", "clean_face_in_rev-vdW-DF2": {"sides_Å": [[13.48, 0.0], [-6.74, 11.67]], "repeats_of_its_smallest_cell": 25, "work_function_eV": 5.42, "highest_atoms_Å": "Rh 0.00 0.00 -2.17; Rh -1.35 2.33 -2.17; Rh -2.70 4.67 -2.17; Rh -4.04 7.00 -2.17; Rh -5.39 9.34 -2.17; Rh 2.69 0.00 -2.17; Rh 1.35 2.33 -2.17; Rh 0.00 4.67 -2.17; Rh -1.35 7.00 -2.17; Rh -2.70 9.34 -2.17; Rh 5.39 0.00 -2.17; Rh 4.04 2.33 -2.17; Rh 2.69 4.67 -2.17; Rh 1.35 7.00 -2.17; Rh 0.00 9.34 -2.17; Rh 8.08 0.00 -2.17; Rh 6.74 2.33 -2.17; Rh 5.39 4.67 -2.17; Rh 4.04 7.00 -2.17; Rh 2.69 9.34 -2.17; Rh 10.78 0.00 -2.17; Rh 9.43 2.33 -2.17; Rh 8.08 4.67 -2.17; Rh 6.74 7.00 -2.17; Rh 5.39 9.34 -2.17; Rh 0.00 1.55 0.00; Rh -1.34 3.89 0.00; Rh -2.69 6.22 0.00; Rh -4.04 8.56 0.00; Rh -5.39 10.89 0.00; Rh 2.70 1.55 0.00; Rh 1.35 3.89 0.00; Rh 0.00 6.22 0.00; Rh -1.34 8.56 0.00; Rh -2.69 10.89 0.00; Rh 5.39 1.55 0.00; Rh 4.05 3.89 0.00; Rh 2.70 6.22 0.00; Rh 1.35 8.56 0.00; Rh 0.00 10.89 0.00; Rh 8.09 1.55 0.00; Rh 6.74 3.89 0.00; Rh 5.39 6.22 0.00; Rh 4.05 8.56 0.00; Rh 2.70 10.89 0.00; Rh 10.78 1.55 0.00; Rh 9.44 3.89 0.00; Rh 8.09 6.22 0.00; Rh 6.74 8.56 0.00; Rh 5.39 10.89 0.00"}, "layers": [{"copies": 1, "per_nm²": 0.6, "each_further_copy_eV": {"rev-vdW-DF2": -2.14, "r²SCAN+rVV10": -2.63, "optB88-vdW": -2.04, "RPBE": -0.03, "range": "2.60 eV, 152% of their mean size (0.59 eV without RPBE)", "signs": "too near zero to tell"}, "in_rev-vdW-DF2": {"copies_by_their_bonds": {"C to 1 Rh (×4)": 1}, "bonds_to_the_slab_Å": {"C–Rh": "2.17 to 2.18"}, "mean_bader_charge_e": -0.02, "work_function_eV": 4.41, "largest_move_of_a_slab_atom_Å": 0.27, "structure_Å": "C 9.07 1.21 2.18; C 7.97 2.09 2.37; C 6.76 1.82 3.24; C 5.60 0.98 2.73; C 5.78 -0.42 2.19; C 6.87 -1.30 2.38; C 8.09 -1.03 3.24; C 9.25 -0.19 2.72"}}, {"copies": 2, "per_nm²": 1.3, "each_further_copy_eV": {"rev-vdW-DF2": -1.91, "r²SCAN+rVV10": -2.37, "optB88-vdW": -1.88, "RPBE": 0.3, "range": "2.67 eV, 165% of their mean size (0.49 eV without RPBE)", "signs": "differ, but only by RPBE's"}, "mean_of_all_copies_eV": {"rev-vdW-DF2": -2.02, "r²SCAN+rVV10": -2.5, "optB88-vdW": -1.96, "RPBE": 0.13}, "in_rev-vdW-DF2": {"copies_by_their_bonds": {"C to 1 Rh (×4)": 2}, "bonds_to_the_slab_Å": {"C–Rh": "2.16 to 2.18"}, "to_the_nearest_other_copy_Å": "4.01", "mean_bader_charge_e": -0.12, "work_function_eV": 3.82, "largest_move_of_a_slab_atom_Å": 0.28, "structure_Å": "C 5.18 7.24 2.19; C 4.99 5.85 2.38; C 5.85 4.97 3.27; C 7.18 4.40 2.79; C 8.28 5.27 2.22; C 8.46 6.67 2.39; C 7.59 7.56 3.26; C 6.27 8.12 2.74; C -2.90 11.88 2.20; C -3.08 10.48 2.38; C -2.22 9.60 3.27; C -0.90 9.03 2.76; C 0.20 9.91 2.20; C 0.39 11.30 2.38; C -0.47 12.19 3.26; C -1.81 12.75 2.77"}}, {"copies": 3, "per_nm²": 1.9, "each_further_copy_eV": {"rev-vdW-DF2": -1.82, "r²SCAN+rVV10": -2.18, "optB88-vdW": -1.82, "RPBE": 0.46, "range": "2.64 eV, 168% of their mean size (0.36 eV without RPBE)", "signs": "differ, but only by RPBE's"}, "mean_of_all_copies_eV": {"rev-vdW-DF2": -1.95, "r²SCAN+rVV10": -2.39, "optB88-vdW": -1.91, "RPBE": 0.24}, "in_rev-vdW-DF2": {"copies_by_their_bonds": {"C to 1 Rh (×4)": 3}, "bonds_to_the_slab_Å": {"C–Rh": "2.13 to 2.17"}, "to_the_nearest_other_copy_Å": "4.21 to 4.31", "mean_bader_charge_e": -0.22, "work_function_eV": 3.62, "largest_move_of_a_slab_atom_Å": 0.29, "structure_Å": "C 6.35 1.21 2.20; C 5.26 2.10 2.38; C 4.06 1.83 3.27; C 2.89 0.97 2.77; C 3.08 -0.42 2.21; C 4.18 -1.31 2.39; C 5.38 -1.03 3.27; C 6.55 -0.18 2.76; C -3.96 4.56 2.17; C -3.20 5.85 2.16; C -2.08 6.08 3.17; C -0.68 5.53 2.90; C -0.46 4.20 2.25; C -1.18 2.97 2.25; C -2.45 2.52 2.92; C -3.60 3.49 3.19; C 5.86 6.63 2.17; C 6.61 7.92 2.17; C 6.25 8.99 3.19; C 5.09 9.96 2.92; C 3.83 9.50 2.23; C 3.12 8.27 2.23; C 3.34 6.94 2.90; C 4.74 6.40 3.17"}}, {"copies": 4, "per_nm²": 2.5, "each_further_copy_eV": {"rev-vdW-DF2": -0.99, "r²SCAN+rVV10": -1.14, "optB88-vdW": -1.29, "RPBE": 0.43, "range": "1.72 eV, 179% of their mean size (0.30 eV without RPBE)", "signs": "differ, but only by RPBE's"}, "mean_of_all_copies_eV": {"rev-vdW-DF2": -1.71, "r²SCAN+rVV10": -2.08, "optB88-vdW": -1.76, "RPBE": 0.29}, "in_rev-vdW-DF2": {"copies_by_their_bonds": {"C to 1 Rh (×4)": 2, "C to 1 Rh (×2)": 2}, "bonds_to_the_slab_Å": {"C–Rh": "2.12 to 2.19"}, "to_the_nearest_other_copy_Å": "3.60 to 3.61", "mean_bader_charge_e": -0.18, "work_function_eV": 3.82, "largest_move_of_a_slab_atom_Å": 0.32, "structure_Å": "C 7.69 8.22 2.24; C 6.56 9.07 2.44; C 5.41 8.72 3.37; C 4.25 7.85 2.89; C 4.47 6.49 2.27; C 5.59 5.64 2.41; C 6.78 5.95 3.30; C 7.92 6.84 2.81; C 3.04 1.50 5.29; C 1.89 2.18 5.18; C 0.71 1.80 4.32; C 0.80 2.41 2.89; C 2.18 2.15 2.33; C 2.66 0.81 2.30; C 3.87 0.43 3.12; C 3.41 0.21 4.60; C 10.73 0.93 2.15; C 9.95 -0.35 2.14; C 8.86 -0.58 3.18; C 7.46 -0.03 2.94; C 7.26 1.28 2.24; C 7.98 2.50 2.22; C 9.24 2.97 2.91; C 10.40 2.01 3.16; C 0.41 7.80 5.08; C -0.81 8.37 5.09; C -2.03 7.76 4.48; C -2.21 8.15 2.99; C -0.94 7.99 2.17; C -0.35 6.63 2.17; C 0.93 6.44 2.96; C 0.73 6.45 4.50"}}, {"copies": 5, "per_nm²": 3.2, "each_further_copy_eV": {"rev-vdW-DF2": -1.12, "r²SCAN+rVV10": -1.12, "optB88-vdW": -1.51, "RPBE": 0.16, "range": "1.67 eV, 171% of their mean size (0.39 eV without RPBE)", "signs": "differ, but only by RPBE's"}, "mean_of_all_copies_eV": {"rev-vdW-DF2": -1.6, "r²SCAN+rVV10": -1.89, "optB88-vdW": -1.71, "RPBE": 0.26}, "in_rev-vdW-DF2": {"copies_by_their_bonds": {"C to 1 Rh (×2)": 5}, "bonds_to_the_slab_Å": {"C–Rh": "2.12 to 2.15"}, "to_the_nearest_other_copy_Å": "3.58", "mean_bader_charge_e": -0.17, "work_function_eV": 4.31, "largest_move_of_a_slab_atom_Å": 0.14, "structure_Å": "C 5.66 5.25 5.24; C 6.60 4.29 5.16; C 7.83 4.39 4.33; C 7.65 3.82 2.90; C 6.44 4.37 2.15; C 6.24 5.84 2.10; C 5.24 6.52 3.04; C 5.73 6.57 4.52; C 11.06 0.59 5.24; C 11.99 -0.38 5.16; C 13.22 -0.28 4.33; C 13.04 -0.85 2.90; C 11.83 -0.30 2.15; C 11.63 1.17 2.10; C 10.63 1.85 3.04; C 11.12 1.90 4.52; C 0.27 9.92 5.24; C 1.20 8.96 5.16; C 2.44 9.06 4.33; C 2.26 8.49 2.90; C 1.05 9.04 2.15; C 0.85 10.51 2.10; C -0.15 11.18 3.04; C 0.34 11.24 4.52; C -3.77 7.59 5.24; C -2.84 6.62 5.16; C -1.60 6.72 4.33; C -1.78 6.15 2.90; C -3.00 6.71 2.15; C -3.20 8.18 2.10; C -4.19 8.85 3.04; C -3.70 8.91 4.52; C 1.62 2.92 5.24; C 2.55 1.96 5.16; C 3.79 2.05 4.33; C 3.61 1.48 2.90; C 2.39 2.04 2.15; C 2.19 3.51 2.10; C 1.20 4.18 3.04; C 1.69 4.24 4.52"}}, {"copies": 6, "per_nm²": 3.8, "each_further_copy_eV": {"rev-vdW-DF2": 1.15, "r²SCAN+rVV10": 0.62, "optB88-vdW": 1.02, "RPBE": 5.17, "range": "4.55 eV, 229% of their mean size (0.53 eV without RPBE)", "signs": "agree"}, "mean_of_all_copies_eV": {"rev-vdW-DF2": -1.14, "r²SCAN+rVV10": -1.47, "optB88-vdW": -1.25, "RPBE": 1.08}, "in_rev-vdW-DF2": {"copies_by_their_bonds": {"C to 1 Rh (×2)": 6}, "bonds_to_the_slab_Å": {"C–Rh": "2.10 to 2.19"}, "to_the_nearest_other_copy_Å": "3.05 to 3.29", "mean_bader_charge_e": -0.16, "work_function_eV": 4.11, "largest_move_of_a_slab_atom_Å": 0.32, "structure_Å": "C -0.95 1.55 5.27; C -0.39 2.77 5.17; C 0.91 3.07 4.49; C 0.85 3.35 2.95; C -0.11 2.38 2.32; C 0.24 1.00 2.37; C -0.66 0.07 3.14; C -0.43 0.27 4.68; C 3.73 7.01 5.43; C 3.70 8.34 5.30; C 2.77 9.01 4.35; C 3.35 9.33 2.95; C 3.82 8.11 2.19; C 2.90 6.95 2.19; C 3.26 5.82 3.15; C 2.87 6.06 4.64; C -0.23 7.96 5.22; C -0.81 6.76 5.13; C -1.99 6.43 4.26; C -1.64 5.89 2.84; C -0.62 6.77 2.16; C -1.07 8.19 2.12; C -0.25 9.18 2.91; C -0.60 9.19 4.43; C 7.82 6.72 5.01; C 8.52 7.83 5.25; C 8.23 9.14 4.60; C 8.94 9.38 3.24; C 8.68 8.30 2.22; C 7.24 8.01 2.06; C 6.84 6.65 2.58; C 6.62 6.62 4.11; C 8.56 2.70 5.32; C 8.62 1.38 5.09; C 9.61 0.80 4.13; C 9.02 0.61 2.72; C 8.54 1.90 2.09; C 9.43 3.09 2.17; C 9.04 4.12 3.23; C 9.47 3.69 4.67; C 5.18 1.99 5.40; C 4.67 0.76 5.21; C 3.63 0.43 4.19; C 4.18 -0.01 2.80; C 5.22 0.96 2.34; C 4.86 2.34 2.29; C 5.53 3.31 3.22; C 4.84 3.22 4.61"}}, {"copies": 7, "per_nm²": 4.5, "each_further_copy_eV": {"rev-vdW-DF2": 6.02, "r²SCAN+rVV10": 5.78, "optB88-vdW": 5.98, "RPBE": 9.81, "range": "4.03 eV, 58% of their mean size (0.24 eV without RPBE)", "signs": "agree"}, "mean_of_all_copies_eV": {"rev-vdW-DF2": -0.11, "r²SCAN+rVV10": -0.43, "optB88-vdW": -0.22, "RPBE": 2.33}, "in_rev-vdW-DF2": {"copies_by_their_bonds": {"C to 1 Rh (×2)": 6, "C to 1 Rh; C to 2 Rh; H to 1 Rh": 1}, "bonds_to_the_slab_Å": {"C–Rh": "2.08 to 2.49", "H–Rh": "1.90"}, "to_the_nearest_other_copy_Å": "2.84 to 3.10", "mean_bader_charge_e": -0.16, "work_function_eV": 4.03, "largest_move_of_a_slab_atom_Å": 0.61, "structure_Å": "C 6.65 10.06 5.23; C 7.91 10.53 5.17; C 8.96 9.93 4.30; C 9.13 10.40 2.83; C 7.86 10.38 2.04; C 7.09 9.14 2.04; C 5.84 9.24 2.89; C 6.09 8.94 4.39; C 1.36 2.57 5.64; C 2.12 3.59 5.21; C 1.75 4.37 4.00; C 2.26 4.07 2.59; C 1.65 2.88 1.84; C 0.38 2.24 2.21; C 0.34 1.40 3.50; C 0.16 2.11 4.88; C 1.18 7.47 5.46; C -0.03 8.01 5.62; C -0.46 9.21 4.84; C -1.14 9.19 3.43; C -0.49 8.36 2.33; C 0.94 8.65 2.17; C 1.91 7.75 2.93; C 2.17 7.98 4.46; C -3.27 5.85 5.89; C -2.14 5.19 5.58; C -1.21 5.67 4.52; C -1.28 5.09 3.10; C -2.58 5.43 2.44; C -3.19 6.70 2.64; C -4.29 6.73 3.67; C -3.77 7.04 5.12; C 7.05 5.20 5.26; C 5.86 5.80 5.34; C 4.71 5.45 4.47; C 4.64 6.19 3.12; C 5.81 5.96 2.19; C 6.21 4.56 2.07; C 7.46 4.15 2.81; C 7.38 4.05 4.36; C 9.79 1.71 5.26; C 9.86 0.39 5.44; C 10.55 -0.55 4.51; C 9.78 -0.98 3.25; C 9.71 -0.03 2.07; C 10.73 1.02 2.01; C 10.35 2.31 2.68; C 10.52 2.47 4.20; C 4.89 1.73 5.94; C 6.21 1.56 5.83; C 6.74 0.52 4.90; C 7.12 0.82 3.44; C 6.03 1.52 2.69; C 4.73 0.96 2.64; C 3.78 1.58 3.63; C 3.94 0.98 5.06"}}, {"copies": 8, "per_nm²": 5.1, "mean_of_all_copies_eV": {"rev-vdW-DF2": 1.47, "r²SCAN+rVV10": 1.17, "optB88-vdW": 1.4, "RPBE": 4.13}, "in_rev-vdW-DF2": {"copies_by_their_bonds": {"C to 1 Rh (×2)": 7, "C to 1 Rh (×2); H to 1 Rh": 1}, "bonds_to_the_slab_Å": {"C–Rh": "2.06 to 2.27", "H–Rh": "1.93"}, "to_the_nearest_other_copy_Å": "2.77 to 2.96", "mean_bader_charge_e": -0.17, "work_function_eV": 3.83, "largest_move_of_a_slab_atom_Å": 1.19, "structure_Å": "C 5.15 0.74 6.18; C 5.87 -0.36 5.95; C 6.62 -0.36 4.66; C 5.86 -0.95 3.48; C 5.85 -0.15 2.18; C 5.82 1.30 2.40; C 5.08 1.93 3.64; C 5.17 1.91 5.23; C -0.99 4.01 5.77; C -1.90 4.96 5.53; C -3.05 4.74 4.60; C -3.08 4.89 3.05; C -1.82 4.43 2.42; C -1.41 3.07 2.48; C -0.37 2.80 3.53; C -0.96 2.76 4.97; C 1.90 7.58 5.54; C 1.60 6.32 5.25; C 0.63 5.92 4.19; C 0.90 5.93 2.66; C 1.94 6.87 2.13; C 1.36 8.22 2.18; C 1.78 9.11 3.31; C 1.40 8.77 4.79; C 5.67 9.30 5.52; C 6.42 10.38 5.30; C 6.21 11.51 4.34; C 5.93 11.56 2.78; C 5.77 10.35 1.92; C 4.56 9.55 2.08; C 4.74 8.58 3.22; C 4.48 8.95 4.71; C -3.27 7.86 5.67; C -4.46 8.30 5.27; C -4.60 9.15 4.08; C -4.87 8.72 2.63; C -3.75 8.01 1.94; C -2.39 8.48 2.25; C -1.73 7.79 3.44; C -2.01 8.19 4.94; C 4.97 5.16 5.51; C 6.21 5.07 5.96; C 7.42 5.66 5.32; C 7.65 6.22 3.83; C 7.28 5.62 2.42; C 5.94 6.08 2.04; C 4.89 5.41 2.88; C 4.71 5.98 4.31; C 10.16 1.38 6.41; C 9.42 2.49 6.39; C 8.12 2.53 5.66; C 7.98 2.99 4.16; C 8.82 2.22 3.18; C 8.89 0.80 3.17; C 10.01 0.28 4.03; C 9.79 0.18 5.59; C 2.07 1.59 5.19; C 2.12 2.90 4.93; C 2.80 3.74 3.89; C 2.83 3.48 2.37; C 2.06 2.31 1.89; C 2.74 1.08 2.06; C 2.38 0.02 3.01; C 2.61 0.37 4.52"}}], "denser_layers": "The search stopped once further copies bound over 3.5 eV more weakly than a lone one on PET-MAD. Beyond 5 in the cell further copies are unbound against cod(g) in every method, so those rows are forced packings. A real layer may saturate well before that, or take up more by rebuilding the face further.", "lower_structures": ["In rev-vdW-DF2, with 8 in the cell, a start in which a copy rose out of contact with the slab ended 9.30 eV a cell lower, so that layer is at best metastable."], "whether_the_methods_agree_on_further_copies": {"margin_eV": 0.05, "on_each_member's_sign": {"agree": 2, "disagree": 4, "too_close_to_tell": 1}, "on_each_pair's_order": {"agree": 17, "disagree": 2, "too_close_to_tell": 2}}, "doubts": ["Some of these results are doubtful; see the notes after them."], "notes_on_the_results": {"doubts": ["With 8 in the cell, atoms of the slab move by up to 1.2 Å, which the listed structures don't show. So those energies include a lifting of atoms or a rebuilding of the face, which wasn't searched for itself. They can lie several eV a cell above the lowest, so no further copy's energy is listed between such a row and the next."]}, "run_times": ["a search for a fragment's layers with the learned potential PET-MAD (260 atoms): 6,625 s on 16 vCPUs (AMD EPYC).", "anneals by molecular dynamics, and relaxations with a learned potential, and not DFT, 8 runs (120 to 260 atoms): 93 to 154 s each on one shared H100.", "relaxations with a learned potential, and not DFT, 8 runs (120 to 260 atoms): 2 to 11 s each on one shared H100.", "rev-vdW-DF2 relaxation of a slab in our DFT code, 35 runs (100 to 260 atoms): 59 to 1,862 s each on 16 vCPUs (AMD EPYC).", "rev-vdW-DF2 single point on a slab in our DFT code, with a search for lower electronic states, 5 runs (100 to 180 atoms): 39 to 1,085 s each on 16 vCPUs (AMD EPYC).", "r²SCAN+rVV10 single point on a slab in our DFT code, with a search for lower electronic states, 6 runs (100 to 200 atoms): 298 to 686 s each on 16 vCPUs (AMD EPYC).", "optB88-vdW single point on a slab in our DFT code, with a search for lower electronic states, 6 runs (100 to 200 atoms): 86 to 168 s each on 16 vCPUs (AMD EPYC).", "RPBE single point on a slab in our DFT code, with a search for lower electronic states, 6 runs (100 to 200 atoms): 68 to 133 s each on 16 vCPUs (AMD EPYC).", "a run of our DFT code that needed more memory, 2 runs (160 to 200 atoms): 384 to 936 s each on 16 vCPUs (AMD EPYC).", "rev-vdW-DF2 single point on a slab in our DFT code, with a search for lower electronic states, 5 runs (160 to 260 atoms): 436 to 537 s each on 32 vCPUs (AMD EPYC).", "r²SCAN+rVV10 single point on a slab in our DFT code, with a search for lower electronic states, 3 runs (220 to 260 atoms): 258 to 326 s each on 32 vCPUs (AMD EPYC).", "optB88-vdW single point on a slab in our DFT code, with a search for lower electronic states, 3 runs (220 to 260 atoms): 95 to 126 s each on 32 vCPUs (AMD EPYC, Intel Xeon).", "RPBE single point on a slab in our DFT code, with a search for lower electronic states, 3 runs (220 to 260 atoms): 60 to 63 s each on 32 vCPUs (AMD EPYC)."]}